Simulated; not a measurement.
{"formula": "In6S7", "space_group": "P2_1/m", "property": "the gap and the moments in HISS, a hybrid with two range separations", "method": {"name": "a middle-range hybrid, starting from the crystal as relaxed in r²SCAN", "program": "dft", "run_in": "HISS", "in_general": "HISS has exact exchange only at middle range (Lucero et al., 2012). Spin–orbit coupling and zero-point motion are left out. Allowing for those, in our tests it usually beat HSE06 in main-group semiconductors above 1.5 eV (tetrahedral ones mostly within 0.3), copper and silver halides, and wide-gap ionic crystals, though there it stays too narrow. Narrower gaps were too wide, and transition-metal oxides' by up to 3 eV. The DFT code gives the levels and the moments, and our own scripts find the band edges among them.", "caveats": ["The authors of HISS fitted its three parameters partly to the band gaps of a small set of solids, and this crystal may have been among them."]}, "notes": ["The DFT code calculated the crystal as relaxed in r²SCAN, with no atom moved, in HISS, which has exact exchange only at middle range, on PBE: at most 36%, where two electrons are 0.8 Å apart, and none where they meet or are far apart."], "values": {"band_gap_by_HISS_in_eV": 0.99, "excess_of_the_least_direct_gap_over_the_band_gap_by_HISS_in_eV": 0}, "structure": {"cell": {"a": 9.168, "b": 3.906, "c": 17.39, "beta": 101.98}, "sites": [["In", "2e", 0.0239, 0.25, 0.1035], ["In", "2e", 0.0711, 0.25, 0.6238], ["In", "2e", 0.327, 0.25, 0.9689], ["In", "2e", 0.4719, 0.25, 0.7768], ["In", "2e", 0.6442, 0.25, 0.4531], ["In", "2e", 0.8172, 0.25, 0.6875], ["S", "2e", 0.1163, 0.25, 0.8485], ["S", "2e", 0.1671, 0.25, 0.4971], ["S", "2e", 0.2381, 0.25, 0.2286], ["S", "2e", 0.537, 0.25, 0.0894], ["S", "2e", 0.5583, 0.25, 0.5898], ["S", "2e", 0.7511, 0.25, 0.324], ["S", "2e", 0.8313, 0.25, 0.9675]], "relaxed_in": "r²SCAN", "starting_structure": "a measured one from the Crystallography Open Database"}, "notes_on_the_results": {"notes": ["Band gap (HISS): 0.99 eV, direct, at the zone-boundary point k = (0, 0, 0.5). r²SCAN's own gap is 0.46 eV, and direct. Here k is in the reciprocal axes of the conventional cell."]}, "run_times": {"this_calculation": ["HISS single point with band energies (26 atoms, 30 k-points, bands at 4 k-points): 4.3 min on 32 vCPUs (AMD EPYC)."]}}